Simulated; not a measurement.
{"step": "Al(CH3CH(CH2)CH3)2* → Al(CH3CH(CH2)CH3)* + CH3CH(CH2)CH3*", "abbreviations": {"CH3CH(CH2)CH3": "isobutyl, C4H9"}, "face": "Al₃Ti(110)", "about": "Part of a network of reactions for the thermal atomic layer deposition of Al3Ti on itself. The slab was cut from the crystal at rev-vdW-DF2's lattice (a = 3.833, c = 8.610 Å), and is 8.1 Å thick, with its lowest 57% of atoms held and Al outermost. In rev-vdW-DF2 it had the lowest surface energy of 23 endings of 9 low-index faces that aren't polar, each in its smallest cell, at chemical potentials midway between those of the film's equilibria with its two neighbouring solids. In rev-vdW-DF2's tests of this slab with Cl, CO and an adatom, a finer k-mesh than the energies' moved an energy of adsorption by up to 0.03 eV (1.9%), a wider cell (where the site was the same) by 0.007 eV (0.5%), and more held layers by 0.07 eV (4.5%), where the percentages are of those energies' mean size.", "method": "Plane-wave PAW DFT in our DFT code. rev-vdW-DF2 made the structures and vibrations, from starts that learned potentials proposed, and r²SCAN+rVV10, optB88-vdW and RPBE are single points on those structures. optB88-vdW is close kin to rev-vdW-DF2, so their agreement shows little, and RPBE has no dispersion, so it binds large fragments too weakly. A star marks what is adsorbed. Each fragment is alone in its cell on a clean face, where a film that grows is crowded and rough. Energies are electronic, with no zero-point energy unless they say so. The slab is Al66Ti18, with its lowest 48 atoms held, in a cell of 1.40 nm² by 27.5 Å, with a dipole correction. Its k-mesh is 2×2 shifted for structures and 3×3 shifted for energies, which are extrapolated from a Gaussian smearing of 0.2 eV. Each energy had a search for lower electronic states. rev-vdW-DF2's also tested for a magnet, and the other methods have spin only where it found one. Wavenumbers are with the slab held still, so by the reduced mass the stretch of a bond to one of its atoms is too low, by up to about half where that atom is much the lighter. Reactants and products are each at their lowest found, and apart, from runs that aren't among those timed here. Atoms count as bonded within 1.22 times the sum of their covalent radii plus 0.1 Å, and hollows of different stacking aren't told apart.", "search": "The learned potential PET-MAD began 18 scans and 40 guesses with the bonds half made, and refined the lowest, which it also tried at 24 other places. Another learned potential climbed from 32 copies of the lowest tops. DFT tried 4 of the lowest paths, and a lower one may exist. Moves between sites and conformers are taken to be faster than the step. One calculator jumped between all these structures, which is the likely cause of any warning on its trajectory's energy.", "known_errors": ["Against 15 barriers of small molecules on Ru, Rh, Ir and NiAl, derived from measurements (three are those of functionals that match molecular beams, one of them RPBE), the mean absolute error was 0.41 eV (46% of the mean size) in rev-vdW-DF2, 0.50 (55%) in r²SCAN+rVV10, 0.35 (39%) in optB88-vdW and 0.16 (18%) in RPBE. On average rev-vdW-DF2 put the 7 from the gas 0.56 eV (77%) too low, the 5 splittings on the surface 0.29 eV (31%) too low and the 3 recombinations 0.28 eV (22%) too high. In rev-vdW-DF2, 29 differences between them of over 0.2 eV (0.87 on average) were 58% off, and 86% had the right sign. So rev-vdW-DF2 missed our pass mark (0.2 eV and 25%, with differences under 50% off and 85% right in sign). RPBE met it. Trends between faces are barely tested. No measured case had a halogen, a precursor or a large ligand, or was on Mo or a silicide.", "In all 26 whole reactions that were checked against tabulated enthalpies (of metal halides, carbonyls and RuO₄), all four methods put the way from the gaseous precursor to the film too far uphill, by a mean 1.6 to 1.9 eV a molecule (47% to 57% of the mean size). Their spread doesn't show this error, and how it's shared among the steps is unknown.", "A random 162 steps were searched again on PET-MAD alone, about three times as hard and from another seed. In rev-vdW-DF2 its top was over 0.1 eV lower (about 14% of a typical barrier) in 24, and that much higher in 11. Only 10 of the lower ones were converged saddles that lead to the products, and those were at most 0.5 eV lower.", "As a test of the program alone, VASP made r²SCAN+rVV10 single points on the same structures for 1099 steps of smaller fragments without spin. Its barriers differed from our DFT code's by a mean 0.004 eV (0.6% of their mean size), and by at most 0.03."], "outcome": "In DFT a rough band between a minimum of the reactants and one of the products showed no saddle above both, so the top is the highest minimum on it.", "top_above_the_reactants_eV": {"rev-vdW-DF2": 0.01, "r²SCAN+rVV10": -0.02, "optB88-vdW": 0.04, "RPBE": 0.22, "range": "0.24 eV, of values near zero (0.06 eV without RPBE)"}, "reaction_energy_eV": {"rev-vdW-DF2": -0.01, "r²SCAN+rVV10": 0.01, "optB88-vdW": 0.02, "RPBE": -0.1, "range": "0.12 eV, of values near zero (0.03 eV without RPBE)", "signs": "too near zero to tell"}, "rates": {"about": "By transition-state theory, at kT/h over the highest in free energy of the top and the two sides, with no tunnelling, diffusion or count of equivalent paths. Where two fragments meet, a constant is per site, and is to be multiplied by both coverages. The adsorbate's atoms vibrate harmonically on a rigid slab, with imaginary modes and those under 50 cm⁻¹ raised to that, which understates the entropy of what is loosely bound.", "°C": [200, 300, 400], "forward": {"rev-vdW-DF2_zero_point_change_to_the_top_eV": -0.01, "rev-vdW-DF2_prefactor_over_the_top_at_300_°C_per_s": "5.3e+12", "log10_rate_constant_per_s": {"rev-vdW-DF2": [12.7, 12.7, 12.8], "r²SCAN+rVV10": [12.9, 13.0, 13.0], "optB88-vdW": [12.4, 12.5, 12.6], "RPBE": [10.4, 10.8, 11.2], "range": [2.5, 2.2, 1.8], "range_without_RPBE": [0.5, 0.5, 0.4]}}, "backward": {"rev-vdW-DF2_zero_point_change_to_the_top_eV": 0.0, "rev-vdW-DF2_prefactor_over_the_top_at_300_°C_per_s": "3.7e+12", "log10_rate_constant_per_s": {"rev-vdW-DF2": [12.3, 12.4, 12.5], "r²SCAN+rVV10": [12.8, 12.8, 12.9], "optB88-vdW": [12.3, 12.4, 12.5], "RPBE": [9.0, 9.7, 10.2], "range": [3.8, 3.1, 2.7], "range_without_RPBE": [0.5, 0.4, 0.4]}}}, "in_rev-vdW-DF2": {"apart": {"Al(CH3CH(CH2)CH3)2*": "Al to 4 Al and 1 Ti", "Al(CH3CH(CH2)CH3)*": "Al to 4 Al and 1 Ti", "CH3CH(CH2)CH3*": "C to 1 Al"}, "along_the_path": {"before": {"eV_against_the_top_on_the_structures_mesh": 0.0, "parting_Al1–C2_Å": 2.16, "bonded": "Al to 3 Al and 1 Ti; C to 1 Al"}, "top": {"eV_against_the_top_on_the_structures_mesh": 0.0, "parting_Al1–C2_Å": 2.16, "bonded": "Al to 3 Al and 1 Ti; C to 1 Al"}, "after": {"eV_against_the_top_on_the_structures_mesh": -0.13, "parting_Al1–C2_Å": 3.3, "bonded": "Al to 4 Al and 1 Ti; C to 1 Al"}}, "at_the_top": {"bonds_to_the_slab_Å": {"Al1–Al(s)": [2.66, 2.88, 3.04], "Al1–Ti(s)": [2.75], "C2–Al(s)": [2.36]}, "own_bonds_Å": {"Al1–C2": 2.16, "C2–C5": 1.54, "C5–C7": 1.53, "C5–C11": 1.53, "Al1–C15": 2.01, "C15–C18": 1.54, "C18–C20": 1.53, "C18–C24": 1.53}, "bader_charge_e": -0.45, "bader_charges_e": {"Al1": 1.18, "C2": -0.81, "C5": 0.07, "C7": 0.02, "C11": 0.02, "C15": -0.66, "C18": 0.07, "C20": 0.02, "C24": 0.02}, "work_function_eV": {"clean": 4.3, "with_it": 4.03}, "d_band_centre_of_the_bonded_atoms_when_clean_eV": 1.23, "largest_move_of_a_slab_atom_Å": 0.12, "wavenumbers_cm-1": "30 40 45 54 66 77 83 100 111 168 178 213 222 237 243 258 272 299 342 369 379 410 413 492 525 611 650 796 799 890 890 918 926 934 937 975 991 1038 1046 1137 1140 1151 1157 1176 1181 1290 1299 1303 1304 1341 1346 1360 1364 1373 1387 1421 1422 1433 1434 1443 1444 1446 1448 2816 2823 2840 2872 2894 2907 2908 2917 2920 2926 2966 2971 2981 2983 2986 2988 2990 3000", "structure_Å": "Al1 0.00 0.00 1.46; C2 1.34 -1.39 2.41; H3 0.62 -1.49 3.24; H4 1.54 -2.47 2.20; C5 2.66 -0.77 2.93; H6 3.28 -0.51 2.05; C7 3.46 -1.77 3.77; H8 2.89 -2.07 4.67; H9 4.41 -1.33 4.11; H10 3.69 -2.68 3.20; C11 2.42 0.53 3.70; H12 1.89 1.28 3.09; H13 1.82 0.34 4.61; H14 3.38 0.98 4.01; C15 -1.12 0.74 2.95; H16 -0.61 0.61 3.92; H17 -1.19 1.83 2.79; C18 -2.55 0.16 3.06; H19 -2.99 0.12 2.04; C20 -2.53 -1.27 3.61; H21 -3.54 -1.71 3.62; H22 -2.14 -1.27 4.64; H23 -1.89 -1.93 3.00; C24 -3.46 1.05 3.90; H25 -3.08 1.13 4.94; H26 -4.49 0.64 3.95; H27 -3.52 2.07 3.49; Ti(s) -0.14 0.25 -1.27; Al(s) -1.52 -1.92 -0.05; Al(s) 1.23 2.38 0.01; Al(s) 1.28 -1.91 0.11"}}, "notes": ["In r²SCAN+rVV10 the top lies below the reactants or the products, so the barrier is only the rise to the higher of those."], "run_times": ["a search for a fragment's poses with the learned potential PET-MAD (111 atoms): 1,046 s on 16 vCPUs (AMD EPYC).", "a search for a step's saddles with the learned potential PET-MAD (111 atoms): 1,036 s on 16 vCPUs (AMD EPYC).", "rev-vdW-DF2 search for a saddle and its ends in our DFT code, with the learned potential PET-MAD choosing the steps, 2 runs (111 atoms): 148 to 1,696 s each on 16 vCPUs (Intel Xeon).", "rev-vdW-DF2 relaxation of a slab in our DFT code (84 atoms): 22 s on 16 vCPUs (AMD EPYC).", "rev-vdW-DF2 single point on a slab in our DFT code, with a search for lower electronic states, 3 runs (84 to 111 atoms): 15 to 278 s each on 16 vCPUs (AMD EPYC).", "r²SCAN+rVV10 single point on a slab in our DFT code, with a search for lower electronic states, 2 runs (84 to 111 atoms): 85 to 399 s each on 16 vCPUs (AMD EPYC, Intel Xeon).", "optB88-vdW single point on a slab in our DFT code, with a search for lower electronic states, 2 runs (84 to 111 atoms): 29 to 66 s each on 16 vCPUs (AMD EPYC, Intel Xeon).", "RPBE single point on a slab in our DFT code, with a search for lower electronic states, 2 runs (84 to 111 atoms): 21 to 116 s each on 16 vCPUs (AMD EPYC, Intel Xeon).", "searches for saddles and their ends with a learned potential, and not DFT (111 atoms): 33 s on one shared H100.", "rev-vdW-DF2 force constants of an adsorbate by finite differences in our DFT code, 5 runs (111 atoms): 381 to 1,391 s each on 16 vCPUs (AMD EPYC, Intel Xeon)."]}